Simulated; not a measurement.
{"formula": "Fe5Ge3", "space_group": "C2/c", "property": "Bader charges", "method": {"name": "r²SCAN, with Bader's analysis of the density", "program": "our DFT code", "known_error": "In our tests on over 100 crystals, our DFT code's and VASP's mean charges of an element differed by 0.01 e in the median, and by about 0.3 e at most, in perchlorates, where our DFT code's match a calculation with all the electrons."}, "notes": ["Sites are numbered by element in the order of the structure's list, and are given only where an element's atoms differ by 0.05 e or more.", "A Bader charge is not an oxidation state: in a salt it's usually smaller, and in an alloy it also counts how the atoms share the space.", "Our own script averages the atoms' charges, and gives any maximum of the density on a bond between two like atoms of a non-metal or metalloid to those atoms.", "Electrons between the atoms, as in an electride, count as an atom's unless the density has a maximum there.", "The remaining notes are on the crystal's structure and ground state.", "r²SCAN puts the magnetic metals Cr, Fe and Co too low in energy beside many of their compounds, so one that has been made can seem unstable, most of all where that element is among its competing phases.", "r²SCAN can give a metal moments that are too large, or that the real one lacks, and can choose the wrong order."], "caution": "The crystal's structure or ground state is in some doubt; see the notes after the results.", "values": {"mean_charges_e": {"Fe": 0.19, "Ge": -0.31}, "charges_of_unlike_sites_e": {"Fe1": 0.23, "Fe2": 0.21, "Fe3": 0.15, "Ge1": -0.38, "Ge2": -0.28}, "mean_basin_volumes_Å3": {"Fe": 11.2, "Ge": 16.1}}, "structure": {"cell": {"a": 10.78, "b": 6.905, "c": 6.425, "beta": 119.07}, "sites": [["Fe", "4c", 0.25, 0.25, 0], ["Fe", "8f", 0.0886, 0.2316, 0.1744], ["Fe", "8f", 0.1763, 0.0929, 0.5856], ["Ge", "4e", 0, 0.8925, 0.25], ["Ge", "8f", 0.1378, 0.4399, 0.548]], "relaxed_in": "r²SCAN", "starting_structure": "a guess, made by putting other elements into another crystal's structure, and relaxing or resizing it with learned potentials"}, "ground_state": {"method": "r²SCAN", "program": "our DFT code", "energy_above_hull_meV_per_atom": 60, "magnetic_order": "ferromagnetic"}, "notes_on_the_results": {"notes": ["The remaining notes are on the crystal's structure and ground state.", "Learned potentials relaxed some other structures of this formula and put them higher, and DFT didn't calculate them, so one may still be lower."]}, "run_times": {"this_property": ["Our DFT code, r²SCAN single point with Bader charges (16 atoms, 448 k-points, spin-polarised): 1.7 min on 16 vCPUs (AMD EPYC)."]}}